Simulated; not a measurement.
{"film": "amorphous In–Ga oxide (In:Ga = 1:1)", "defect": "an oxygen vacancy", "method": "Plane-wave PAW DFT in VASP 6.6.1, with the potentials In_d, Ga_d_GW, Zn, O and H, at 450 eV, in a periodic amorphous cell of about 72 metal atoms, made self-consistent at the one k-point (¼, ¼, ¼). Each run begins with a rough one in PBEsol, which in a charged cell gives a BRMIX warning, as it starts from neutral atoms. Every run is a single point at a structure that r²SCAN relaxed in our DFT code, in a cell that a learned potential had quenched. A defect's structure is a minimum from a search about one site. It needn't be the lowest there, nor its charge the stable one. The cell has one defect for about 100 O, and a uniform background cancels any charge. Its O are matched to the perfect film's by the least movement, which also names any vacant site, and a distance from the defect is from the nearest of that site and its H. r²SCAN and LAK are meta-GGAs, and HSE06 is a screened hybrid. A quadrupole coupling, as NMR sees it, is C_Q = eQV_zz/h, where V_zz is the largest principal value in size of the electric field gradient at the nucleus, with the atoms at rest and no spin. η is that tensor's asymmetry, from 0 to 1, and near 1 the sign of C_Q means little. Q is 2.85783 for ²H, −25.58 for ¹⁷O, 772 for ¹¹⁵In, 107 for ⁷¹Ga and 122 for ⁶⁷Zn, in mb (Pyykkö, Mol. Phys. 116, 1328, 2018), the last good to 8%. The cores are frozen, so their polarisation is left out. The atoms described are any H, any hydroxyl's O, the nearest metal to any H on metal and, where electrons are trapped, the nearby metal or pair of metals whose spheres gain most s electrons in r²SCAN. Beside an H, those must also match the metals that hold the electrons in our DFT code. If that leaves no O or no metal, the most changed one is added, which is that within 4 Å whose 1s level the defect moves most, up or down. In, Ga and Zn count as bonded to O within 2.65, 2.35 and 2.5 Å, and to H within 2.45, 2.2 and 2.25, and H to O within 1.3.", "film's_making": "The film is modelled by 8 cubic, periodic and stoichiometric cells of 180 atoms, with no surface and no hydrogen of their own. A learned potential cooled each from a melt, at 10 K/ps from 1,900 to 700 K, at no pressure. r²SCAN relaxed the cells to zero pressure, though a cube keeps a shear stress of about 1 GPa, and aged them: it put a vacancy (neutral, and +2) or a proton at each O, or a hydride beside each metal atom, relaxed, undid that and relaxed again, and kept any form that was over 0.04 eV lower with no O–O or metal–metal bond. A wider search can still find lower ones. A sputtered or ALD film isn't made so, and its structure may differ.", "known_errors": "Against PySCF's r²SCAN with all electrons in 11 small molecules, the gradients at In, Ga and Zn were on average 10 to 12% too small with the usual potentials, and 2 to 4% with semicore ones, which free the next s and p shells. With either they were about 4% too small at O, and 3% too large at H. In four cells of amorphous InGaZnO₄, semicore potentials raised In's by 10%, Ga's by 9% and Zn's by 4%. No value here is corrected for that. In five defects' cells with the usual potentials, a cutoff of 600 eV or four k-points moved an element's in r²SCAN by under 1% on average. No larger cell was tried, and no second code has repeated a film.", "lab_check": "Against seven measured couplings of Zn, Ga and O in crystalline oxides and hydroxides, r²SCAN's median miss was 20%, which misses our bar of 15%, LAK's 20% and HSE06's 18%. r²SCAN's were 20 to 26% too small at three Ga, 43% at the one Zn, and up to 17% too large at three O. With semicore potentials, which we tried afterwards, its median miss was 18%. We found none at In or H, or in a film.", "series": "Quadrupole couplings: oxygen vacancies in amorphous In–Ga oxide (In:Ga = 1:1)", "cell": {"name": "cell 5, site 135", "atoms_with_no_defect": "In36 Ga36 O108", "side_Å": 13.21, "film's_density_g/cm³": 6.02}, "charge": "0", "metals_about_the_vacant_site_in_the_perfect_film": "In3Ga", "atoms_within_4_Å_of_the_defect_or_described_below,_by_their_numbers_in_this_cell,_xyz_in_Å": "the vacant site: 0.00 0.00 0.00; Ga 61: 0.68 -1.17 0.80; In 27: -1.98 -0.54 -0.58; In 24: 1.81 1.21 -0.84; O 117: 2.37 -0.21 0.64; O 148: -2.14 0.78 1.11; In 9: -0.61 2.17 1.36; O 160: -1.38 0.39 -2.38; O 164: 0.44 2.71 -0.45; O 163: 0.25 -1.10 2.61; O 123: 1.51 0.41 -2.66; O 73: 0.63 -3.07 0.35; In 16: 0.06 -1.09 -3.04; In 30: -1.82 -0.70 2.63; O 144: 1.26 2.00 2.26; O 134: -1.40 -2.31 -1.87; O 135: -2.55 -2.20 1.16; O 119: 1.67 -2.31 -2.33", "about_this_form": ["In r²SCAN this form's highest filled level lies 0.3 to 0.7 eV under the conduction edge. "], "nuclei": [{"nucleus": "¹⁷O of atom 164", "is": "the most changed O within 4 Å", "neighbours_(and_how_many_O_each_metal_has)": "Ga at 1.86 Å (5 O), In at 2.07 Å (4 O), In at 2.16 Å (5 O)", "from_the_defect_Å": 2.78, "in_the_perfect_film": "Ga at 1.86 Å (5 O), In at 2.09 Å (5 O), In at 2.19 Å (6 O)", "moved_from_there_Å": 0.23, "in_the_perfect_film_in_r²SCAN": {"C_Q_MHz": -4.07, "η": 0.93}, "C_Q_MHz": {"r²SCAN": 4.98, "LAK": 4.58, "HSE06": 5.25}, "η": {"r²SCAN": 0.86, "LAK": 0.87, "HSE06": 0.86}}, {"nucleus": "⁷¹Ga of atom 61", "is": "a metal with a share of the trapped electrons", "neighbours": "O at 1.87, 1.95 and 1.96 Å; nearest metal In at 3.06 Å", "from_the_defect_Å": 1.57, "in_the_perfect_film": "O at 1.83, 1.87, 1.88 and 1.89 Å; nearest metal In at 3.09 Å", "moved_from_there_Å": 0.37, "s_electrons_gained_in_r²SCAN": 0.1, "in_the_perfect_film_in_r²SCAN": {"C_Q_MHz": -11.9, "η": 0.97}, "C_Q_MHz": {"r²SCAN": 11.2, "LAK": -11.0, "HSE06": 11.0}, "η": {"r²SCAN": 0.9, "LAK": 0.89, "HSE06": 0.98}}, {"nucleus": "¹¹⁵In of atom 27", "is": "a metal with a share of the trapped electrons", "neighbours": "O at 2.11, 2.15, 2.15, 2.26 and 2.47 Å; nearest metal Ga at 3.06 Å", "from_the_defect_Å": 2.13, "in_the_perfect_film": "O at 2.10, 2.12, 2.13, 2.22, 2.26 and 2.55 Å; nearest metal Ga at 3.17 Å", "moved_from_there_Å": 0.22, "s_electrons_gained_in_r²SCAN": 0.05, "in_the_perfect_film_in_r²SCAN": {"C_Q_MHz": 267, "η": 0.23}, "C_Q_MHz": {"r²SCAN": 176, "LAK": 172, "HSE06": 183}, "η": {"r²SCAN": 0.66, "LAK": 0.68, "HSE06": 0.68}}], "other_atoms_within_4_Å": {"columns": "the atom (and its neighbours), its distance from the defect in Å, C_Q in MHz in the perfect film in r²SCAN, the same here in r²SCAN, LAK and HSE06, and η here in r²SCAN", "rows": ["In 24 (4 O, was 5 O) 2.33 -125 211 210 220 0.51", "O 117 (In3Ga) 2.46 -2.95 3.99 3.81 4.03 0.32", "O 148 (In4) 2.54 1.52 -1.82 -1.72 -1.94 0.61", "In 9 (5 O, was 6 O) 2.63 -201 227 224 238 0.80", "O 160 (In2Ga) 2.78 5.30 5.47 5.03 5.72 0.52", "O 163 (InGa2) 2.85 5.02 4.66 4.36 4.80 0.37", "O 123 (In3) 3.09 5.59 6.16 5.73 6.38 0.37", "O 73 (InGa3) 3.16 -2.59 -1.69 -1.56 -1.69 0.42", "In 16 (5 O) 3.23 202 192 190 199 0.47", "In 30 (5 O) 3.28 281 294 290 308 0.62", "O 144 (In3) 3.28 4.68 -4.47 -4.14 -4.71 0.97", "O 134 (In4) 3.28 2.69 2.89 2.74 -3.06 0.99", "O 135 (In5) 3.56 1.75 1.91 1.78 2.02 0.41", "O 119 (InGa2) 3.68 5.70 5.66 5.31 5.89 0.29"]}, "run_times": ["r²SCAN ground state, with core levels and field gradients, in VASP, 2 runs (179 to 180 atoms): 688 to 792 s each on 16 vCPUs (AMD EPYC, Intel Xeon).", "LAK ground state, with core levels and field gradients, in VASP (179 atoms): 1,137 s on 16 vCPUs (AMD EPYC).", "HSE06 ground state, with core levels and field gradients, in VASP (179 atoms): 3,517 s on 16 vCPUs (AMD EPYC)."]}